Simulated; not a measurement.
{"material": "Pd₃Sn on 3C-SiC(110)", "family": "contacts to silicon carbide", "design": {"semiconductor": "3C-SiC", "face": "(110)", "contact": "Pd3Sn"}, "name": "Pd₃Sn on 3C-SiC(110)", "semiconductor": "3C-SiC", "semiconductor_face": "(110)", "contact": "Pd3Sn", "contact_structure": "relaxed from COD 9004160", "contact_space_group": "Pm-3m", "spin": "none, so any magnetic order is left out", "terminating_element": null, "segregated_element": null, "method": "Periodic cells of alternating semiconductor and contact, each with two interfaces and its own orientation of the contact, which takes the strain. The learned potential PET-MAD chose each cell's endings and arrangement. Our DFT code then relaxed all but the semiconductor's middle in r²SCAN (PAW, 480 eV). A barrier joins r²SCAN's Fermi level to the bulk's HSE06 band edges through the electrostatic potential in that middle, with spin–orbit coupling in the valence edge. It and the interface energy are means of the cell's two interfaces. The interface energy is against the bulk semiconductor and the strained contact, whose strain energy is the learned potential's, at the chemical potentials given, which are in the middle of any range that is left free, and against the pure element for any added atoms. That with no reservoir has each cell at the potentials that favour it least, of those that the two crystals allow. A relaxation has settled once its forces are under 0.12 eV/Å and the next step promises under 0.03 eV, or once they are under 0.35 eV/Å and two steps have gained under 0.03 eV.", "check_against_measurements": {"summary": "This method failed its comparison with measurements on such contacts. Against 8 published barriers of cleanly laid or reacted contacts on bare 6H-SiC, it was 0.39 eV off (root mean square), and 0.18 eV too high on average. Seven more, on oxygen-covered 3C-SiC, were 0.71 eV too low. Over all 15, the difference between two contacts was 0.51 eV off, which is worse than the 0.41 eV of predicting none, and had the right sign in only 12 of 23 pairs that differ by 0.2 eV or more. Most compounds, and interface energies, are unchecked. The calculated gaps are 0.11 to 0.14 eV under the measured ones in Hara's thesis (Kyoto University). So these values are this method's, and aren't known to be a real contact's.", "properties": {}}, "notes": ["with one cell, the barrier is that of the arrangement found, and another search could give a different one", "every interface is clean and at 0 K; the search lets the outer 3 to 4 Å of each crystal mix, which for a reactive metal can take up most or all of the contact, as that may be only 11 Å thick", "the search is short and can miss the lowest arrangement, and the barriers have no image lowering or band bending", "the k-mesh is shifted to leave out the zone's centre, so states at a band's very edge aren't sampled; a negative barrier means that the Fermi level lies in the band, and its size is rough", "VASP supplied the band edges' small steps from the k-mesh to the true extrema, and the spin–orbit shift"], "electron_barrier_eV": 0.67, "hole_barrier_eV": 1.55, "hse06_band_gap_eV": 2.22, "interface_energy_J_per_m2": 1.46, "interface_energy_with_no_reservoir_J_per_m2": 2.03, "values_are": "means over the cells", "cells_without_a_result": 0, "barrier_standard_error_eV": 0.27, "barrier_standard_error_is": "from the 0.27 eV by which such a contact's cells usually scatter", "chemical_potentials_against_the_elements_eV": {"Si": -0.36, "C": -0.36, "Pd": -0.36, "Sn": -1.08}, "cells": [{"contact_face": "(110)", "contact_strains_percent": [-5.8, -5.8], "area_angstrom2": 40.2, "formula": "C37Pd28Si41Sn8", "electron_barrier_eV": 0.67, "hole_barrier_eV": 1.55, "interface_energy_J_per_m2": 1.46, "k_mesh": [6, 4, 1], "largest_force_eV_per_angstrom": 0.07, "relaxation_settled": true, "thickest_mixed_layer_angstrom": 0.1, "contact_atoms": 36, "contact_atoms_over_3.6_angstrom_from_the_semiconductors": 21, "structure_from_the_learned_potential": {"lattice_angstrom": [[3.079, 4.354, 0.0], [-6.157, 4.354, 0.0], [1.813, -2.889, 35.199]], "species": ["Pd", "Pd", "Pd", "Pd", "Sn", "Sn", "Pd", "Pd", "Pd", "Pd", "Pd", "Si", "Si", "Pd", "Si", "Si", "C", "C", "Si", "C", "C", "Si", "C", "C", "Si", "Si", "Si", "C", "Si", "C", "Si", "C", "Si", "C", "Si", "C", "Si", "C", "Si", "C", "Si", "C", "Si", "C", "Si", "C", "Si", "C", "Si", "C", "Si", "C", "Si", "C", "Si", "C", "Si", "C", "Si", "C", "Si", "C", "Si", "C", "Si", "C", "Si", "C", "Si", "C", "Si", "C", "Si", "C", "C", "Si", "Si", "Si", "C", "C", "C", "Si", "C", "C", "Si", "Si", "C", "Si", "Si", "Si", "Pd", "Pd", "Pd", "Pd", "Pd", "Pd", "Sn", "Sn", "Pd", "Pd", "Pd", "Pd", "Pd", "Pd", "Sn", "Sn", "Pd", "Pd", "Pd", "Pd", "Pd", "Pd", "Sn", "Sn"], "cartesian_positions_angstrom": [[0.586, 4.654, -14.226], [-0.98, 2.515, -14.227], [-3.744, 4.464, -14.115], [-2.377, 6.732, -13.867], [0.119, 0.522, -12.891], [-3.128, 2.178, -12.426], [-1.656, 4.368, -12.328], [1.404, 3.159, -12.004], [-2.219, 6.63, -10.847], [-0.962, 2.12, -10.768], [-4.567, 5.153, -10.591], [-2.431, 4.244, -10.049], [2.499, 4.177, -10.079], [-0.015, 4.797, -9.958], [-1.478, 6.591, -8.525], [1.5, 2.122, -8.48], [-3.141, 7.597, -8.478], [-3.01, 3.319, -8.45], [-1.547, 2.168, -8.416], [-0.002, 3.215, -8.418], [-1.525, 5.484, -6.96], [-0.008, 4.343, -6.943], [-4.63, 5.406, -6.929], [1.537, 5.409, -6.913], [3.066, 4.328, -6.926], [-3.058, 4.388, -6.922], [-1.532, 6.542, -5.392], [-3.068, 3.276, -5.395], [-4.628, 6.526, -5.391], [-3.083, 7.607, -5.388], [-1.536, 2.175, -5.383], [-0.005, 3.266, -5.385], [-3.079, 4.354, -3.848], [-1.539, 5.442, -3.848], [-6.157, 4.354, -3.848], [-4.618, 5.442, -3.848], [0.0, 4.354, -3.848], [-1.539, 1.088, -3.848], [-1.539, 6.531, -2.309], [-3.079, 3.265, -2.309], [-4.618, 6.531, -2.309], [-3.079, 7.619, -2.309], [-1.539, 2.177, -2.309], [0.0, 3.265, -2.309], [-3.079, 4.354, -0.77], [-1.539, 5.442, -0.77], [-6.157, 4.354, -0.77], [-4.618, 5.442, -0.77], [0.0, 4.354, -0.77], [-1.539, 1.088, -0.77], [-1.539, 6.531, 0.77], [-3.079, 3.265, 0.77], [-4.618, 6.531, 0.77], [-3.079, 7.619, 0.77], [-1.539, 2.177, 0.77], [0.0, 3.265, 0.77], [-3.079, 4.354, 2.309], [-1.539, 5.442, 2.309], [-6.157, 4.354, 2.309], [-4.618, 5.442, 2.309], [0.0, 4.354, 2.309], [-1.539, 1.088, 2.309], [-1.539, 6.531, 3.848], [-3.079, 3.265, 3.848], [-4.618, 6.531, 3.848], [-3.079, 7.619, 3.848], [-1.539, 2.177, 3.848], [0.0, 3.265, 3.848], [-3.078, 4.354, 5.395], [-1.54, 5.447, 5.4], [-6.156, 4.352, 5.394], [-4.616, 5.439, 5.389], [-0.001, 4.355, 5.376], [-1.54, 1.085, 5.383], [0.0, 3.258, 6.895], [-1.536, 2.178, 6.913], [1.537, 2.176, 6.924], [-1.541, 6.532, 6.956], [-3.079, 3.26, 6.949], [-3.078, 7.614, 6.95], [1.525, 5.42, 8.43], [0.005, 4.332, 8.433], [-4.616, 5.448, 8.459], [-1.531, 5.42, 8.468], [-3.086, 4.355, 8.491], [0.002, 0.002, 8.49], [0.01, 3.234, 9.897], [-1.451, 2.131, 9.951], [1.453, 2.1, 10.062], [-1.491, 6.107, 10.235], [-2.952, 7.863, 10.709], [-3.135, 3.531, 10.738], [-0.561, 4.388, 11.617], [-4.723, 5.465, 12.215], [-1.343, 1.725, 12.218], [-1.755, 6.474, 12.866], [1.742, 3.636, 13.095], [-2.81, 3.874, 13.461], [-0.443, 3.662, 14.647], [-5.415, 4.073, 14.786], [-2.016, 1.501, 14.895], [-3.794, 6.142, 14.896], [0.19, 1.73, 16.57], [-2.909, 3.854, 16.174], [1.748, 3.87, 16.611], [-1.368, 6.058, 16.072], [-5.053, 3.79, 17.961], [-2.256, 1.814, 17.911], [-3.483, 5.945, 17.926], [-0.744, 4.017, 17.852], [1.647, 3.878, 19.342], [-1.299, 6.03, 19.627], [0.156, 1.74, 19.334], [-2.827, 3.855, 19.681]]}, "structure_relaxed_in_r2scan": {"lattice_angstrom": [[3.079, 4.354, 0.0], [-6.157, 4.354, 0.0], [1.858, -2.805, 35.241]], "species": ["Pd", "Pd", "Pd", "Pd", "Sn", "Sn", "Pd", "Pd", "Pd", "Pd", "Pd", "Si", "Si", "Pd", "Si", "Si", "C", "C", "Si", "C", "C", "Si", "C", "C", "Si", "Si", "Si", "C", "Si", "C", "Si", "C", "Si", "C", "Si", "C", "Si", "C", "Si", "C", "Si", "C", "Si", "C", "Si", "C", "Si", "C", "Si", "C", "Si", "C", "Si", "C", "Si", "C", "Si", "C", "Si", "C", "Si", "C", "Si", "C", "Si", "C", "Si", "C", "Si", "C", "Si", "C", "Si", "C", "C", "Si", "Si", "Si", "C", "C", "C", "Si", "C", "C", "Si", "Si", "C", "Si", "Si", "Si", "Pd", "Pd", "Pd", "Pd", "Pd", "Pd", "Sn", "Sn", "Pd", "Pd", "Pd", "Pd", "Pd", "Pd", "Sn", "Sn", "Pd", "Pd", "Pd", "Pd", "Pd", "Pd", "Sn", "Sn"], "cartesian_positions_angstrom": [[0.533, 4.573, -14.269], [-1.066, 2.466, -14.272], [-3.7, 4.409, -14.128], [-2.381, 6.708, -13.833], [0.152, 0.543, -12.926], [-3.093, 2.089, -12.459], [-1.689, 4.311, -12.298], [1.482, 3.136, -12.026], [-2.179, 6.602, -10.877], [-0.93, 2.073, -10.762], [-4.536, 5.173, -10.603], [-2.44, 4.224, -10.025], [2.538, 4.151, -10.074], [-0.021, 4.766, -9.981], [-1.502, 6.605, -8.524], [1.499, 2.128, -8.482], [-3.155, 7.615, -8.44], [-3.017, 3.309, -8.443], [-1.548, 2.165, -8.418], [-0.007, 3.215, -8.399], [-1.532, 5.488, -6.959], [-0.009, 4.357, -6.942], [-4.628, 5.409, -6.928], [1.536, 5.421, -6.906], [3.063, 4.343, -6.908], [-3.061, 4.388, -6.917], [-1.534, 6.543, -5.394], [-3.069, 3.276, -5.39], [-4.627, 6.531, -5.394], [-3.082, 7.61, -5.38], [-1.536, 2.182, -5.383], [-0.005, 3.271, -5.384], [-3.079, 4.354, -3.848], [-1.539, 5.442, -3.848], [-6.157, 4.354, -3.848], [-4.618, 5.442, -3.848], [0.0, 4.354, -3.848], [-1.539, 1.088, -3.848], [-1.539, 6.531, -2.309], [-3.079, 3.265, -2.309], [-4.618, 6.531, -2.309], [-3.079, 7.619, -2.309], [-1.539, 2.177, -2.309], [0.0, 3.265, -2.309], [-3.079, 4.354, -0.77], [-1.539, 5.442, -0.77], [-6.157, 4.354, -0.77], [-4.618, 5.442, -0.77], [0.0, 4.354, -0.77], [-1.539, 1.088, -0.77], [-1.539, 6.531, 0.77], [-3.079, 3.265, 0.77], [-4.618, 6.531, 0.77], [-3.079, 7.619, 0.77], [-1.539, 2.177, 0.77], [0.0, 3.265, 0.77], [-3.079, 4.354, 2.309], [-1.539, 5.442, 2.309], [-6.157, 4.354, 2.309], [-4.618, 5.442, 2.309], [0.0, 4.354, 2.309], [-1.539, 1.088, 2.309], [-1.539, 6.531, 3.848], [-3.079, 3.265, 3.848], [-4.618, 6.531, 3.848], [-3.079, 7.619, 3.848], [-1.539, 2.177, 3.848], [0.0, 3.265, 3.848], [-3.08, 4.352, 5.399], [-1.542, 5.444, 5.395], [-6.158, 4.351, 5.398], [-4.618, 5.436, 5.389], [-0.003, 4.354, 5.379], [-1.541, 1.083, 5.383], [-0.003, 3.255, 6.894], [-1.54, 2.176, 6.914], [1.534, 2.172, 6.926], [-1.542, 6.529, 6.947], [-3.082, 3.257, 6.944], [-3.083, 7.608, 6.947], [1.523, 5.415, 8.434], [-0.003, 4.336, 8.43], [-4.621, 5.43, 8.461], [-1.535, 5.419, 8.462], [-3.083, 4.338, 8.499], [-0.006, -0.012, 8.495], [0.007, 3.225, 9.874], [-1.456, 2.137, 9.951], [1.438, 2.08, 10.066], [-1.506, 6.121, 10.211], [-2.978, 7.842, 10.724], [-3.12, 3.502, 10.756], [-0.479, 4.442, 11.602], [-4.703, 5.444, 12.229], [-1.205, 1.782, 12.227], [-1.723, 6.48, 12.882], [1.723, 3.668, 13.078], [-2.789, 3.891, 13.435], [-0.454, 3.65, 14.619], [-5.438, 4.111, 14.747], [-2.029, 1.487, 14.875], [-3.804, 6.183, 14.877], [0.184, 1.744, 16.538], [-2.956, 3.882, 16.13], [1.765, 3.876, 16.639], [-1.381, 6.078, 16.026], [-5.035, 3.797, 17.998], [-2.27, 1.865, 17.882], [-3.451, 5.949, 17.938], [-0.769, 4.078, 17.776], [1.594, 3.91, 19.351], [-1.267, 6.04, 19.661], [0.16, 1.753, 19.266], [-2.783, 3.86, 19.683]]}}], "notes_on_the_results": {"notes": ["the search could add or remove atoms at the chemical potentials given, as if from a reservoir, and the interface energy includes what that gained; had the two crystals been their only source, with pure elements left over, the same cells would give 2.03 J/m², or less if those elements reacted in turn"]}, "run_times": ["structure search with the learned potential PET-MAD (114 atoms): 584 s on 16 vCPUs (AMD EPYC).", "r²SCAN relaxation in our DFT code (114 atoms): 91 s on 16 vCPUs (Intel Xeon).", "r²SCAN single point in our DFT code (114 atoms): 521 s on 16 vCPUs (Intel Xeon)."]}